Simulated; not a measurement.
{"step": "cyclo[C(CH2CH3)(SiCl3)CHCHCHCH]* → (EtCp)* + SiCl3*", "abbreviations": {"EtCp": "ethylcyclopentadienyl, C7H9"}, "face": "IrSi(011)", "about": "Part of a network of reactions for the thermal atomic layer deposition of IrSi on itself. The slab was cut from the crystal at rev-vdW-DF2's lattice (a = 5.556, b = 3.295, c = 6.265 Å), and is 7.4 Å thick, with its lowest 50% of atoms held and Si outermost. In rev-vdW-DF2 it had the lowest surface energy, by only 1 to 3%, of 38 endings of 9 low-index faces that aren't polar, each in its smallest cell, at chemical potentials midway between those of the film's equilibria with its two neighbouring solids. In rev-vdW-DF2's tests of this slab with Cl, CO and an adatom, a finer k-mesh than the energies' moved an energy of adsorption by up to 0.03 eV (1.6%), and more held layers by 0.07 eV (4.1%), where the percentages are of those energies' mean size.", "method": "Plane-wave PAW DFT in our DFT code. rev-vdW-DF2 made the structures and vibrations, from starts that learned potentials proposed, and r²SCAN+rVV10, optB88-vdW and RPBE are single points on those structures. optB88-vdW is close kin to rev-vdW-DF2, so their agreement shows little, and RPBE has no dispersion, so it binds large fragments too weakly. A star marks what is adsorbed. Each fragment is alone in its cell on a clean face, where a film that grows is crowded and rough. Energies are electronic, with no zero-point energy unless they say so. The slab is Ir48Si48, with its lowest 48 atoms held, in a cell of 1.57 nm² by 27.5 Å, with a dipole correction. Its k-mesh is 2×2 shifted for structures and 2×2 shifted for energies, which are extrapolated from a Gaussian smearing of 0.2 eV. Each energy had a search for lower electronic states. rev-vdW-DF2's also tested for a magnet, and the other methods have spin only where it found one. Wavenumbers are with the slab held still, so by the reduced mass the stretch of a bond to one of its atoms is too low, by up to about half where that atom is much the lighter. Reactants and products are each at their lowest found, and apart, from runs that aren't among those timed here. For a metal complex that any cycle doses, a whole silane, H2, O2, O3 and N2O, that is only among the forms in which it lands from the gas. Free molecules and solids were relaxed in rev-vdW-DF2 too, in cells and meshes of their own, and each method has one cutoff for them and the slab. Atoms count as bonded within 1.22 times the sum of their covalent radii plus 0.1 Å, and hollows of different stacking aren't told apart.", "search": "The learned potential PET-MAD began 36 scans and 80 guesses with the bonds half made, and refined the lowest, which it also tried at 24 other places. Another learned potential climbed from 32 copies of the lowest tops. DFT tried 1 of the lowest paths, and a lower one may exist. Moves between sites and conformers are taken to be faster than the step. One calculator jumped between all these structures, which is the likely cause of any warning on its trajectory's energy.", "known_errors": ["Against 15 barriers of small molecules on Ru, Rh, Ir and NiAl, derived from measurements (three are those of functionals that match molecular beams, one of them RPBE), the mean absolute error was 0.41 eV (46% of the mean size) in rev-vdW-DF2, 0.50 (55%) in r²SCAN+rVV10, 0.35 (39%) in optB88-vdW and 0.16 (18%) in RPBE. On average rev-vdW-DF2 put the 7 from the gas 0.56 eV (77%) too low, the 5 splittings on the surface 0.29 eV (31%) too low and the 3 recombinations 0.28 eV (22%) too high. In rev-vdW-DF2, 29 differences between them of over 0.2 eV (0.87 on average) were 58% off, and 86% had the right sign. So rev-vdW-DF2 missed our pass mark (0.2 eV and 25%, with differences under 50% off and 85% right in sign). RPBE met it. Trends between faces are barely tested. No measured case had a halogen, a precursor or a large ligand, or was on Mo or a silicide.", "A random 162 steps were searched again on PET-MAD alone, about three times as hard and from another seed. In rev-vdW-DF2 its top was over 0.1 eV lower (about 14% of a typical barrier) in 24, and that much higher in 11. Only 10 of the lower ones were converged saddles that lead to the products, and those were at most 0.5 eV lower.", "As a test of the program alone, VASP made r²SCAN+rVV10 single points on the same structures for 1099 steps of smaller fragments without spin. Its barriers differed from our DFT code's by a mean 0.004 eV (0.6% of their mean size), and by at most 0.03."], "outcome": "On the lowest proposed path DFT couldn't converge this step's saddle, so the barrier is only an estimate, which may be too high or too low. The top is no stationary point: DFT relaxed it with its reacting coordinates held where PET-MAD's path was highest, and with springs on any other bond within the adsorbate that was about to part. ", "reaction_energy_eV": {"rev-vdW-DF2": -0.93, "r²SCAN+rVV10": -1.05, "optB88-vdW": -0.86, "RPBE": -0.91, "range": "0.19 eV, 20% of their mean size (0.19 eV without RPBE)", "signs": "agree"}, "in_rev-vdW-DF2": {"apart": {"cyclo[C(CH2CH3)(SiCl3)CHCHCHCH]*": "C to 1 Si (×2); C to 1 Ir (×2)", "(EtCp)*": "C to 1 Si (×2); C to 1 Ir", "SiCl3*": "Si to 1 Ir; Cl to 1 Si"}, "at_the_top": {"bonds_to_the_slab_Å": {"C13–Si(s)": [2.0], "C15–Ir(s)": [2.42], "C19–Si(s)": [2.26]}, "own_bonds_Å": {"C1–C5": 1.52, "C5–C8": 1.48, "Si9–Cl10": 2.1, "Si9–Cl11": 2.09, "Si9–Cl12": 2.12, "C8–C13": 1.46, "C13–C15": 1.5, "C15–C17": 1.41, "C8–C19": 1.42, "C17–C19": 1.47}, "bader_charge_e": -0.69, "bader_charges_e": {"C1": 0.03, "C5": 0.03, "C8": 0.0, "Si9": 1.9, "Cl10": -0.71, "Cl11": -0.71, "Cl12": -0.71, "C13": -0.51, "C15": -0.09, "C17": -0.07, "C19": -0.27}, "work_function_eV": {"clean": 4.95, "with_it": 5.28}, "d_band_centre_of_the_bonded_atoms_when_clean_eV": -2.14, "moment_of_the_cell_μB": 0.73, "largest_move_of_a_slab_atom_Å": 0.2, "wavenumbers_cm-1": "13i 7 16 23 43 56 68 87 102 123 150 152 161 179 207 231 239 258 346 368 436 487 508 527 591 638 742 773 774 792 829 883 889 939 969 981 1039 1047 1059 1129 1190 1224 1254 1299 1345 1367 1374 1386 1427 1449 1450 2751 2941 2964 3004 3023 3026 3094 3101 3124"}}, "notes": ["cyclo[C(CH2CH3)(SiCl3)CHCHCHCH]* is taken as it lands from the gas, with no full bond from its Si to the slab. A form with one may be much lower, and may be the one in which it lands on another face."], "run_times": ["a search for a fragment's poses with the learned potential PET-MAD (116 atoms): 1,726 s on 16 vCPUs (Intel Xeon).", "a search for a step's saddles with the learned potential PET-MAD (116 atoms): 5,468 s on 16 vCPUs (AMD EPYC).", "rev-vdW-DF2 search for a saddle and its ends in our DFT code, with the learned potential PET-MAD choosing the steps, 2 runs (116 atoms): 4,764 to 6,295 s each on 16 vCPUs (AMD EPYC, Intel Xeon).", "rev-vdW-DF2 relaxation of a slab in our DFT code (96 atoms): 55 s on 16 vCPUs (AMD EPYC).", "rev-vdW-DF2 single point on a slab in our DFT code, with a search for lower electronic states, 4 runs (96 to 116 atoms): 26 to 964 s each on 16 vCPUs (AMD EPYC, Intel Xeon).", "r²SCAN+rVV10 single point on a slab in our DFT code, with a search for lower electronic states, 3 runs (96 to 116 atoms): 161 to 1,231 s each on 16 vCPUs (AMD EPYC, Intel Xeon).", "optB88-vdW single point on a slab in our DFT code, with a search for lower electronic states, 3 runs (96 to 116 atoms): 31 to 1,516 s each on 16 vCPUs (AMD EPYC, Intel Xeon).", "RPBE single point on a slab in our DFT code, with a search for lower electronic states, 3 runs (96 to 116 atoms): 26 to 933 s each on 16 vCPUs (AMD EPYC, Intel Xeon).", "searches for saddles and their ends with a learned potential, and not DFT (116 atoms): 44 s on one shared H100.", "rev-vdW-DF2 relaxation of a held top in our DFT code, with the learned potential PET-MAD choosing the steps (116 atoms): 249 s on 16 vCPUs (Intel Xeon).", "rev-vdW-DF2 force constants of an adsorbate by finite differences in our DFT code, 8 runs (116 atoms): 698 to 2,603 s each on 16 vCPUs (AMD EPYC, Intel Xeon)."]}